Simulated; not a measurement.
{"formula": "Rb2NaCaBr5", "space_group": "Cmc2_1", "property": "effective masses", "method": {"name": "r²SCAN+rVV10 without spin–orbit coupling or phonons, as the bare bands' conductivity masses, averaged over each edge's carriers at 300 K", "program": "The DFT code and BoltzTraP2 26.3.1", "known_error": "We have no test on bands as narrow as its holes', whose masses depend strongly on the functional, and whose real carriers often hop as small polarons, while in our tests the electrons' masses of 12 semiconductors were 8% off HSE06's."}, "notes": ["A carrier's mass is the harmonic mean over directions.", "The distance to the next band is the least at one k-point, among the states within 0.1 eV of the edge.", "A density-of-states mass gives the effective density of states at 300 K, and can lie under the conductivity mass where a band isn't parabolic.", "Values are capped at 50 mₑ. A heavier mass is only rough, and the interpolation's noise can make it far too light.", "Coordinates of k are in the reciprocal axes of the conventional cell.", "The remaining notes are on the crystal's structure and ground state.", "The gap of a halide in r²SCAN+rVV10 is typically 25 to 35% too narrow, by our tests."], "caution": "The crystal's structure or ground state is in some doubt; see the notes after the results.", "structure": {"cell": {"a": 4.446, "b": 19.08, "c": 14.161}, "sites": [["Rb", "4a", 0, 0.1049, 0], ["Rb", "4a", 0, 0.1351, 0.3885], ["Na", "4a", 0, 0.4821, 0.2242], ["Ca", "4a", 0, 0.2108, 0.6754], ["Br", "4a", 0, 0.0648, 0.6292], ["Br", "4a", 0, 0.2785, 0.0391], ["Br", "4a", 0, 0.309, 0.3095], ["Br", "4a", 0, 0.3618, 0.6904], ["Br", "4a", 0, 0.4939, 0.9136]], "relaxed_in": "r²SCAN+rVV10", "starting_structure": "a calculated one from the Alexandria database"}, "values": {"electron_mass_mₑ": 0.4, "electron_masses_by_direction_mₑ": {"along a": 0.33, "along b": 0.45, "along c": 0.45}, "electron_density_of_states_mass_mₑ": 0.39, "effective_density_of_conduction_states_at_300_K_per_cm3": 6.2e+18, "conduction_bottom_at": "Γ", "distance_to_the_next_conduction_band_eV": 0.15, "hole_mass_mₑ": 14, "hole_masses_by_direction_mₑ": {"along a": 6.3, "along c": 24, "along b": "over 50"}, "hole_density_of_states_mass_mₑ": 12, "effective_density_of_valence_states_at_300_K_per_cm3": 1.1e+21, "valence_top_at": "near k = (0.07, 0.17, 0)", "distance_to_the_next_valence_band_eV": 0.0}, "ground_state": {"method": "r²SCAN+rVV10", "program": "dft", "energy_above_hull_meV_per_atom": 33, "magnetic_order": "none"}, "notes_on_the_results": {"notes": ["Holes, whose edge lies at a point near k = (0.07, 0.17, 0): 6.34 mₑ along a, 23.8 along c and 70 along b, with a harmonic mean of 14.0. Their density-of-states mass, with all bands and valleys, is 12.4 mₑ. At the edge's own wavevector, the next band lies 0.04 eV lower. Among the states within 0.1 eV of the edge, that vertical distance falls to zero.", "The remaining notes are on the crystal's structure and ground state.", "The crystal's relaxation moved far from the starting structure."]}, "run_times": {"this_property": ["r²SCAN+rVV10 single point with band energies, 5 runs (18 atoms, 20 k-points): from 21 s (bands at 28 k-points) to 98 s (bands at 320 k-points) on 16 vCPUs (Intel Xeon), summing to 4.5 min.", "r²SCAN+rVV10 single point with band energies (18 atoms, 20 k-points, bands at 1 k-point): 11 s on 4 vCPUs (AMD EPYC).", "BoltzTraP2, band interpolation and Boltzmann transport (18 atoms, 12 bands, 218 irreducible k-points): 4 s on 4 vCPUs (AMD EPYC).", "Together these used 74 vCPU-minutes."]}}